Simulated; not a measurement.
{"series": "Capture at the (+1/0) level of Mg_Hf in Hf₀.₅Zr₀.₅O₂ in hafnia's polar orthorhombic form, with Hf and Zr in alternate (001) planes, alone and with a neighbouring defect", "what_changes": "the neighbour", "about": "These values are gathered from the members' own records, and the series may have further members that aren't given here. A pair of members is compared in the methods that have both. The methods disagree on it if two put it in opposite orders, each by more than any stated margin, and it's otherwise too close to tell if one is within that margin. Signs are counted likewise. A percentage is null where the mean size is within the margin. Agreement between methods doesn't show that they're right.", "quantities": [{"quantity": "the level above the valence band, in eV", "methods_and_checks": ["DFT, in supercells of 120 to 224 sites, with the screened hybrid HSE06, r²SCAN with 1/ε∞ of exact exchange (DD-r²SCAN), the middle-range hybrid HISS and plain r²SCAN. Each has its own band edges and its own curves, along the line between the two charges' minima. A small v is a vacancy. HSE06's levels passed their lab check, missing 55 measured ones, mostly in Si, Ge and GaN, by 0.13 eV on average (10% of the gap), while HISS's and r²SCAN's failed it. HSE06's differences within a host missed by 0.14 eV, nearly their own mean size, its only three in oxides were about 0.4 eV too shallow, and no gate oxide or silicon nitride was checked."], "members": [{"member": "Mg_Hf–v_O", "note": "It lies on site 2 of O's 4 kinds (2 Hf and 1 Zr at a mean 2.11 Å in the crystal). +1 is never the stable charge. Its own record has further notes.", "HSE06": 0.73, "DD-r²SCAN": 1.14, "HISS": 1.28, "r²SCAN": 0.04}, {"member": "Mg_Hf–H_i", "note": "0 is never the stable charge. Its own record has further notes. Its +1 is a form that was reached from a neighbouring charge, 0.42 eV (8% of the gap) under the search's, and other members may have such a form uncounted.", "HSE06": 1.69, "DD-r²SCAN": 1.8, "HISS": 2.18, "r²SCAN": 0.64}, {"member": "Mg_Hf–N_O", "note": "It lies on site 2 of O's 4 kinds (2 Hf and 1 Zr at a mean 2.11 Å in the crystal). +1 is never the stable charge. Its own record has further notes.", "HISS": 2.64, "r²SCAN": 1.36}, {"member": "F_O–Mg_Hf", "note": "It lies on site 1 of O's 4 kinds (1 Hf and 2 Zr at a mean 2.11 Å in the crystal). 0 is never the stable charge. Its own record has further notes.", "HSE06": 1.73, "HISS": 2.22, "r²SCAN": 0.67}, {"member": "Al_Hf–Mg_Hf", "HSE06": 0.79, "HISS": 1.39, "r²SCAN": 0.08}, {"member": "Mg_Hf–Si_Hf", "note": "Its own record has further notes. The search for starts, in HSE06 or r²SCAN, met a state well under its own lowest Mg_Hf–Si_Hf(+1), at this charge or another, in which the host had rearranged further or another defect had formed. That state wasn't taken as a start.", "HSE06": 0.74, "HISS": 1.13}, {"member": "Mg_Hf–Sc_Hf", "note": "Its own record has further notes. The search for starts, in HSE06 or r²SCAN, met a state well under its own lowest Mg_Hf–Sc_Hf(+1), at this charge or another, in which the host had rearranged further or another defect had formed. That state wasn't taken as a start. The search for starts, in HSE06 or r²SCAN, met a state well under its own lowest Mg_Hf–Sc_Hf(0), at this charge or another, in which the host had rearranged further or another defect had formed. That state wasn't taken as a start.", "HSE06": 0.77, "DD-r²SCAN": 1.13, "HISS": 1.22, "r²SCAN": 0.07}, {"member": "Ga_Hf–Mg_Hf", "note": "0 is never the stable charge. Its own record has further notes.", "HSE06": 1.52, "DD-r²SCAN": 1.67, "r²SCAN": 0.45}, {"member": "Mg_Hf–Sr_Hf", "note": "Its own record has further notes."}, {"member": "Mg_Hf–Y_Hf", "note": "Its own record has further notes. It's outside the gap in r²SCAN. The search for starts, in HSE06 or r²SCAN, met a state well under its own lowest Mg_Hf–Y_Hf(+1), at this charge or another, in which the host had rearranged further or another defect had formed. That state wasn't taken as a start. The search for starts, in HSE06 or r²SCAN, met a state well under its own lowest Mg_Hf–Y_Hf(0), at this charge or another, in which the host had rearranged further or another defect had formed. That state wasn't taken as a start.", "DD-r²SCAN": 0.95}, {"member": "Mg_Hf–Y_Zr", "note": "Its own record has further notes. It's outside the gap in r²SCAN. The search for starts, in HSE06 or r²SCAN, met a state well under its own lowest Mg_Hf–Y_Zr(+1), at this charge or another, in which the host had rearranged further or another defect had formed. That state wasn't taken as a start. The search for starts, in HSE06 or r²SCAN, met a state well under its own lowest Mg_Hf–Y_Zr(0), at this charge or another, in which the host had rearranged further or another defect had formed. That state wasn't taken as a start.", "HSE06": 0.7, "DD-r²SCAN": 1.0, "HISS": 1.11, "r²SCAN": -0.07}, {"member": "La_Hf–Mg_Hf", "note": "Its own record has further notes. It's outside the gap in r²SCAN. The search for starts, in HSE06 or r²SCAN, met a state well under its own lowest La_Hf–Mg_Hf(+1), at this charge or another, in which the host had rearranged further or another defect had formed. That state wasn't taken as a start. The search for starts, in HSE06 or r²SCAN, met a state well under its own lowest La_Hf–Mg_Hf(0), at this charge or another, in which the host had rearranged further or another defect had formed. That state wasn't taken as a start.", "HSE06": 0.59, "DD-r²SCAN": 0.95, "HISS": 1.01}, {"member": "La_Zr–Mg_Hf", "note": "Its own record has further notes. It's outside the gap in r²SCAN. The search for starts, in HSE06 or r²SCAN, met a state well under its own lowest La_Zr–Mg_Hf(+1), at this charge or another, in which the host had rearranged further or another defect had formed. That state wasn't taken as a start. The search for starts, in HSE06 or r²SCAN, met a state well under its own lowest La_Zr–Mg_Hf(0), at this charge or another, in which the host had rearranged further or another defect had formed. That state wasn't taken as a start.", "HSE06": 0.68, "DD-r²SCAN": 1.1, "r²SCAN": -0.07}, {"member": "Mg_Hf–W_Hf", "note": "+1 is never the stable charge.", "HSE06": 0.84, "DD-r²SCAN": 1.28, "HISS": 1.43, "r²SCAN": 0.14}]}, {"quantity": "the mean of the two charges' relaxation energies, in eV"}, {"quantity": "the classical barrier to capturing an electron, in eV, where the level is in the gap and the curves give one under 2.5", "methods_and_checks": ["DFT, in supercells of 120 to 224 sites, with the screened hybrid HSE06, r²SCAN with 1/ε∞ of exact exchange (DD-r²SCAN), the middle-range hybrid HISS and plain r²SCAN. Each has its own band edges and its own curves, along the line between the two charges' minima. A small v is a vacancy. These missed their lab check: half of 16 in HSE06 were 0.12 to 2.3 eV where the measured activation energy is under 0.09, so a high one doesn't show that the real capture is slow."], "members": [{"member": "Mg_Hf–v_O", "note": "It lies on site 2 of O's 4 kinds (2 Hf and 1 Zr at a mean 2.11 Å in the crystal). +1 is never the stable charge. Its own record has further notes."}, {"member": "Mg_Hf–H_i", "note": "0 is never the stable charge. Its own record has further notes. Its +1 is a form that was reached from a neighbouring charge, 0.42 eV (8% of the gap) under the search's, and other members may have such a form uncounted. HSE06's, DD-r²SCAN's, HISS's and r²SCAN's rest on an extended curve.", "DD-r²SCAN": 0.0, "HISS": 0.03, "r²SCAN": 0.0}, {"member": "Mg_Hf–N_O", "note": "It lies on site 2 of O's 4 kinds (2 Hf and 1 Zr at a mean 2.11 Å in the crystal). +1 is never the stable charge. Its own record has further notes."}, {"member": "F_O–Mg_Hf", "note": "It lies on site 1 of O's 4 kinds (1 Hf and 2 Zr at a mean 2.11 Å in the crystal). 0 is never the stable charge. Its own record has further notes. HSE06's, DD-r²SCAN's, HISS's and r²SCAN's rest on an extended curve.", "DD-r²SCAN": 0.0, "HISS": 0.03, "r²SCAN": 0.0}, {"member": "Al_Hf–Mg_Hf", "note": "HSE06's and HISS's rest on an extended curve."}, {"member": "Mg_Hf–Si_Hf", "note": "Its own record has further notes."}, {"member": "Mg_Hf–Sc_Hf", "note": "Its own record has further notes. HSE06's is 2.1 to over 2.5, by where the extension begins. HISS's rests on an extended curve. In HSE06 the range of the electron's barrier includes an extension from a point at which two orbitals seem to mix, which tends to be too high."}, {"member": "Ga_Hf–Mg_Hf", "note": "0 is never the stable charge. Its own record has further notes. HSE06's, DD-r²SCAN's and HISS's rest on an extended curve.", "HSE06": 0.0, "DD-r²SCAN": 0.02, "HISS": 0.0}, {"member": "Mg_Hf–Sr_Hf", "note": "Its own record has further notes."}, {"member": "Mg_Hf–Y_Hf", "note": "Its own record has further notes. HSE06's is over 2.5. DD-r²SCAN's and HISS's rest on an extended curve."}, {"member": "Mg_Hf–Y_Zr", "note": "Its own record has further notes. HSE06's is 1.2 to over 2.5, by where the extension begins. DD-r²SCAN's and HISS's rest on an extended curve. In HSE06 the range of the electron's barrier includes an extension from a point at which two orbitals seem to mix, which tends to be too high."}, {"member": "La_Hf–Mg_Hf", "note": "Its own record has further notes. HSE06's, DD-r²SCAN's and HISS's rest on an extended curve."}, {"member": "La_Zr–Mg_Hf", "note": "Its own record has further notes. HSE06's is over 2.5."}, {"member": "Mg_Hf–W_Hf", "note": "+1 is never the stable charge. HSE06's is over 2.5."}]}, {"quantity": "the classical barrier to capturing a hole, in eV, where the level is in the gap and the curves give one under 2.5", "methods_and_checks": ["DFT, in supercells of 120 to 224 sites, with the screened hybrid HSE06, r²SCAN with 1/ε∞ of exact exchange (DD-r²SCAN), the middle-range hybrid HISS and plain r²SCAN. Each has its own band edges and its own curves, along the line between the two charges' minima. A small v is a vacancy. These missed their lab check: half of 16 in HSE06 were 0.12 to 2.3 eV where the measured activation energy is under 0.09, so a high one doesn't show that the real capture is slow."], "members": [{"member": "Mg_Hf–v_O", "note": "It lies on site 2 of O's 4 kinds (2 Hf and 1 Zr at a mean 2.11 Å in the crystal). +1 is never the stable charge. Its own record has further notes. HSE06's, DD-r²SCAN's and r²SCAN's rest on an extended curve.", "HSE06": 0.06}, {"member": "Mg_Hf–H_i", "note": "0 is never the stable charge. Its own record has further notes. Its +1 is a form that was reached from a neighbouring charge, 0.42 eV (8% of the gap) under the search's, and other members may have such a form uncounted."}, {"member": "Mg_Hf–N_O", "note": "It lies on site 2 of O's 4 kinds (2 Hf and 1 Zr at a mean 2.11 Å in the crystal). +1 is never the stable charge. Its own record has further notes. DD-r²SCAN's and r²SCAN's rest on an extended curve."}, {"member": "F_O–Mg_Hf", "note": "It lies on site 1 of O's 4 kinds (1 Hf and 2 Zr at a mean 2.11 Å in the crystal). 0 is never the stable charge. Its own record has further notes."}, {"member": "Al_Hf–Mg_Hf", "note": "HSE06's, DD-r²SCAN's and r²SCAN's rest on an extended curve.", "HISS": 0.0}, {"member": "Mg_Hf–Si_Hf", "note": "Its own record has further notes. HSE06's, DD-r²SCAN's and r²SCAN's rest on an extended curve.", "HSE06": 0.04, "DD-r²SCAN": 0.0}, {"member": "Mg_Hf–Sc_Hf", "note": "Its own record has further notes. HSE06's, DD-r²SCAN's, HISS's and r²SCAN's rest on an extended curve.", "HISS": 0.06}, {"member": "Ga_Hf–Mg_Hf", "note": "0 is never the stable charge. Its own record has further notes."}, {"member": "Mg_Hf–Sr_Hf", "note": "Its own record has further notes. HSE06's, DD-r²SCAN's and r²SCAN's rest on an extended curve."}, {"member": "Mg_Hf–Y_Hf", "note": "Its own record has further notes. HSE06's and DD-r²SCAN's rest on an extended curve.", "DD-r²SCAN": 0.06, "HISS": 0.06}, {"member": "Mg_Hf–Y_Zr", "note": "Its own record has further notes. HSE06's, DD-r²SCAN's and HISS's rest on an extended curve."}, {"member": "La_Hf–Mg_Hf", "note": "Its own record has further notes. HSE06's and DD-r²SCAN's rest on an extended curve.", "HSE06": 0.07, "HISS": 0.02}, {"member": "La_Zr–Mg_Hf", "note": "Its own record has further notes. HSE06's and DD-r²SCAN's rest on an extended curve.", "HSE06": 0.04, "DD-r²SCAN": 0.0, "HISS": 0.0}, {"member": "Mg_Hf–W_Hf", "note": "+1 is never the stable charge. HSE06's, DD-r²SCAN's and r²SCAN's rest on an extended curve.", "HSE06": 0.04, "DD-r²SCAN": 0.0, "HISS": 0.0}]}]}